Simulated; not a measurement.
{"formula": "Y2Ga2GeSi", "space_group": "Amm2", "property": "Bader charges", "method": {"name": "r²SCAN, with Bader's analysis of the density", "program": "our DFT code", "known_error": "In our tests on over 100 crystals, our DFT code's and VASP's mean charges of an element differed by 0.01 e in the median, and by about 0.3 e at most, in perchlorates, where our DFT code's match a calculation with all the electrons."}, "notes": ["A Bader charge is not an oxidation state: in a salt it's usually smaller, and in an alloy it also counts how the atoms share the space.", "Our own script averages the atoms' charges, and gives any maximum of the density on a bond between two like atoms of a non-metal or metalloid to those atoms.", "Electrons between the atoms, as in an electride, count as an atom's unless the density has a maximum there."], "structure": {"cell": {"a": 5.777, "b": 4.045, "c": 10.294}, "sites": [["Y", "2a", 0, 0, 0], ["Y", "2b", 0.5, 0, 0.3682], ["Ga", "4c", 0.2557, 0, 0.6798], ["Ge", "2a", 0, 0, 0.2914], ["Si", "2b", 0.5, 0, 0.0759]], "relaxed_in": "r²SCAN", "starting_structure": "a calculated one from the Open Quantum Materials Database"}, "values": {"mean_charges_e": {"Y": 1.59, "Ga": -0.32, "Ge": -1.26, "Si": -1.28}, "mean_basin_volumes_Å3": {"Y": 16.0, "Ga": 19.5, "Ge": 24.9, "Si": 24.3}}, "ground_state": {"method": "r²SCAN", "program": "our DFT code", "energy_above_hull_meV_per_atom": 98, "magnetic_order": "none"}, "run_times": {"this_property": ["Our DFT code, r²SCAN single point with Bader charges (6 atoms, 750 k-points): 37 s on 4 vCPUs (Intel Xeon)."]}}